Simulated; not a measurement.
{"material": "ZrVSi on ZnSe(001)", "family": "metallic compounds on III–V and II–VI semiconductors", "design": {"semiconductor": "ZnSe", "face": "(001)", "contact": "ZrVSi"}, "name": "ZrVSi on ZnSe(001)", "semiconductor": "ZnSe", "semiconductor_face": "(001)", "contact": "ZrVSi", "contact_structure": "relaxed from COD 9008332", "contact_space_group": "P4/nmm", "spin": "none, so any magnetic order is left out", "terminating_element": null, "segregated_element": null, "method": "Periodic cells of alternating semiconductor and contact, each with two interfaces and its own orientation of the contact, which takes the strain. The learned potential PET-MAD chose each cell's endings and arrangement. Our DFT code then relaxed all but the semiconductor's middle in r²SCAN (PAW, 480 eV). A barrier joins r²SCAN's Fermi level to the bulk's HSE06 band edges through the electrostatic potential in that middle, with spin–orbit coupling in the valence edge. It and the interface energy are means of the cell's two interfaces. The interface energy is against the bulk semiconductor and the strained contact, whose strain energy is the learned potential's, at the chemical potentials given, which are in the middle of any range that is left free, and against the pure element for any added atoms. That with no reservoir has each cell at the potentials that favour it least, of those that the two crystals allow. A relaxation has settled once its forces are under 0.12 eV/Å and the next step promises under 0.03 eV, or once they are under 0.35 eV/Å and two steps have gained under 0.03 eV.", "check_against_measurements": {"summary": "This method failed its comparison with measurements on such contacts. Against 47 published barriers of cleanly laid contacts on III–V crystals, nearly all pure metals and two on an antimony-covered face, it was 0.30 eV off (root mean square), and 0.19 eV too low on average. The difference between two contacts on one crystal was 0.22 eV off, which is worse than the 0.17 eV of predicting none, though the difference between two semiconductors under one metal did beat that. These compounds, the ordered alloys and interface energies are unchecked. So these values are this method's, and aren't known to be a real contact's.", "properties": {}}, "notes": ["every interface is clean and at 0 K; the search lets the outer 3 to 4 Å of each crystal mix, which for a reactive metal can take up most or all of the contact, as that may be only 11 Å thick", "the search is short and can miss the lowest arrangement, and the barriers have no image lowering or band bending", "the k-mesh is shifted to leave out the zone's centre, so states at a band's very edge aren't sampled; a negative barrier means that the Fermi level lies in the band, and its size is rough", "VASP supplied the band edges' small steps from the k-mesh to the true extrema, and the spin–orbit shift", "the comparison with measurements above has no II–VI crystal; in a separate one, electron barriers on ZnS, ZnTe and CdTe were nearly 0.4 eV too low"], "caution": "Some of these results are doubtful; see the notes after them.", "electron_barrier_eV": 1.12, "hole_barrier_eV": 1.17, "hse06_band_gap_eV": 2.29, "interface_energy_J_per_m2": -0.39, "interface_energy_with_no_reservoir_J_per_m2": 2.18, "values_are": "means over the cells", "cells_without_a_result": 0, "barrier_standard_error_eV": 0.14, "barrier_standard_error_is": "from the difference between a cell's two interfaces", "chemical_potentials_against_the_elements_eV": {"Zn": -0.85, "Se": -0.85, "Zr": -0.81, "V": -0.81, "Si": -0.81}, "cells": [{"contact_face": "(001)", "contact_strains_percent": [-2.6, -2.6], "area_angstrom2": 64.2, "formula": "Se37Si20V20Zn30Zr29", "electron_barrier_eV": 1.12, "hole_barrier_eV": 1.17, "interface_energy_J_per_m2": -0.39, "rough_electron_barriers_at_the_semiconductors_upper_and_lower_faces_from_the_field_in_its_middle_eV": [1.27, 0.98], "k_mesh": [4, 4, 1], "largest_force_eV_per_angstrom": 0.093, "relaxation_settled": true, "thickest_mixed_layer_angstrom": 0.5, "contact_atoms": 69, "contact_atoms_over_3.6_angstrom_from_the_semiconductors": 49, "structure_from_the_learned_potential": {"lattice_angstrom": [[8.015, 0.0, 0.0], [0.0, 8.015, 0.0], [-4.197, 2.829, 41.982]], "species": ["Si", "Si", "Si", "Si", "Si", "Zr", "Zr", "Zr", "Zr", "Zr", "Zn", "Zr", "Zr", "Zr", "Zr", "Se", "Se", "Se", "Se", "Se", "Zn", "Zn", "Se", "Se", "Se", "Se", "Zn", "Zn", "Zn", "Zn", "Se", "Se", "Se", "Se", "Zn", "Zn", "Zn", "Zn", "Se", "Se", "Se", "Se", "Zn", "Zn", "Zn", "Zn", "Se", "Se", "Se", "Se", "Zn", "Zn", "Zn", "Zn", "Se", "Se", "Se", "Se", "Zn", "Zn", "Zn", "Zn", "Se", "Se", "Se", "Se", "Zn", "Zn", "Zn", "Zn", "Se", "Se", "Se", "Se", "Zn", "Zn", "Zn", "Se", "Se", "Se", "Se", "Zr", "Zr", "Zr", "Zr", "Zr", "Zr", "Zr", "Zr", "Zr", "Zr", "Si", "Si", "Si", "Si", "Si", "V", "V", "V", "V", "V", "V", "V", "V", "V", "V", "Si", "Si", "Si", "Si", "Si", "Zr", "Zr", "Zr", "Zr", "Zr", "Zr", "Zr", "Zr", "Zr", "Zr", "Si", "Si", "Si", "Si", "Si", "V", "V", "V", "V", "V", "V", "V", "V", "V", "V"], "cartesian_positions_angstrom": [[3.212, 7.563, -15.853], [8.026, 5.958, -15.685], [4.817, 4.355, -15.684], [6.413, 1.148, -15.679], [1.613, 2.753, -15.678], [0.817, 0.347, -14.879], [7.222, 3.552, -14.864], [2.42, 5.175, -14.874], [4.009, 1.941, -14.868], [5.606, 6.759, -14.875], [3.228, 7.585, -13.321], [8.029, 5.977, -12.898], [4.797, 4.347, -12.887], [1.634, 2.753, -12.874], [6.393, 1.128, -12.877], [7.227, 3.552, -11.985], [0.79, 0.358, -11.992], [2.414, 5.198, -11.972], [4.011, 1.953, -11.943], [5.625, 6.729, -11.952], [2.019, 5.942, -8.836], [5.996, 6.094, -8.833], [2.038, 0.164, -8.57], [5.976, 3.85, -8.587], [6.042, 0.311, -8.546], [1.973, 3.707, -8.553], [0.028, 8.062, -7.102], [4.029, 8.064, -7.098], [7.986, 3.96, -7.106], [3.984, 3.958, -7.101], [4.007, 6.01, -5.71], [4.007, 2.005, -5.636], [-0.002, 6.01, -5.712], [-0.001, 2.005, -5.637], [6.011, 2.004, -4.25], [6.011, 6.011, -4.25], [2.004, 2.004, -4.25], [2.004, 6.011, -4.25], [6.011, 4.007, -2.834], [6.011, 8.014, -2.834], [2.004, 4.007, -2.834], [2.004, 8.014, -2.834], [0.0, 8.014, -1.417], [0.0, 4.007, -1.417], [4.007, 8.014, -1.417], [4.007, 4.007, -1.417], [0.0, 2.004, 0.0], [0.0, 6.011, 0.0], [4.007, 2.004, 0.0], [4.007, 6.011, 0.0], [2.004, 6.011, 1.417], [2.004, 2.004, 1.417], [6.011, 6.011, 1.417], [6.011, 2.004, 1.417], [2.004, 8.014, 2.834], [2.004, 4.007, 2.834], [6.011, 8.014, 2.834], [6.011, 4.007, 2.834], [4.007, 4.007, 4.25], [4.007, 8.014, 4.25], [0.0, 4.007, 4.25], [0.0, 0.0, 4.25], [4.0, 5.998, 5.665], [3.998, 2.014, 5.666], [-0.013, 6.011, 5.684], [-0.007, 1.999, 5.684], [2.004, 2.035, 7.094], [2.009, 6.02, 7.085], [5.982, 1.992, 7.101], [5.978, 5.958, 7.107], [2.282, 0.022, 8.486], [6.158, 3.968, 8.504], [5.833, 7.981, 8.583], [1.819, 4.036, 8.616], [0.057, 7.961, 8.922], [4.061, 3.931, 9.517], [2.263, 3.939, 11.253], [7.065, 2.381, 11.596], [0.618, 7.138, 11.597], [3.8, 0.802, 11.626], [5.441, 5.619, 11.644], [4.635, 3.188, 12.494], [3.042, 6.403, 12.526], [6.217, 8.012, 12.516], [7.824, 4.768, 12.532], [1.4, 1.536, 12.553], [2.218, 3.979, 14.405], [7.023, 2.377, 14.504], [0.618, 7.189, 14.5], [3.821, 0.77, 14.503], [5.435, 5.584, 14.508], [4.611, 3.182, 15.318], [3.021, 6.37, 15.321], [7.843, 4.777, 15.324], [6.228, 7.989, 15.329], [1.421, 1.586, 15.33], [7.828, 0.777, 17.127], [4.623, 7.179, 17.126], [1.424, 5.578, 17.125], [6.224, 3.977, 17.123], [3.016, 2.379, 17.127], [5.418, 1.578, 17.127], [2.22, 7.985, 17.124], [7.034, 6.382, 17.126], [3.82, 4.775, 17.126], [0.617, 3.183, 17.128], [7.028, 2.376, 18.93], [3.824, 0.77, 18.928], [0.621, 7.185, 18.928], [5.429, 5.579, 18.928], [2.221, 3.978, 18.932], [6.229, 7.984, 19.776], [3.024, 6.382, 19.776], [7.832, 4.781, 19.776], [4.623, 3.176, 19.777], [1.42, 1.575, 19.776], [7.03, 2.376, 21.826], [3.828, 0.77, 21.825], [0.622, 7.188, 21.824], [5.425, 5.577, 21.824], [2.217, 3.98, 21.825], [6.231, 7.977, 22.674], [3.024, 6.382, 22.678], [7.83, 4.787, 22.674], [4.618, 3.176, 22.675], [1.428, 1.574, 22.675], [7.849, 0.751, 24.459], [4.628, 7.17, 24.484], [1.416, 5.592, 24.485], [6.207, 4.002, 24.459], [3.018, 2.375, 24.489], [5.405, 1.556, 24.457], [2.234, 7.986, 24.485], [7.03, 6.383, 24.49], [3.81, 4.778, 24.488], [0.636, 3.197, 24.46]]}, "structure_relaxed_in_r2scan": {"lattice_angstrom": [[8.015, 0.0, 0.0], [0.0, 8.015, 0.0], [-4.192, 2.836, 41.991]], "species": ["Si", "Si", "Si", "Si", "Si", "Zr", "Zr", "Zr", "Zr", "Zr", "Zn", "Zr", "Zr", "Zr", "Zr", "Se", "Se", "Se", "Se", "Se", "Zn", "Zn", "Se", "Se", "Se", "Se", "Zn", "Zn", "Zn", "Zn", "Se", "Se", "Se", "Se", "Zn", "Zn", "Zn", "Zn", "Se", "Se", "Se", "Se", "Zn", "Zn", "Zn", "Zn", "Se", "Se", "Se", "Se", "Zn", "Zn", "Zn", "Zn", "Se", "Se", "Se", "Se", "Zn", "Zn", "Zn", "Zn", "Se", "Se", "Se", "Se", "Zn", "Zn", "Zn", "Zn", "Se", "Se", "Se", "Se", "Zn", "Zn", "Zn", "Se", "Se", "Se", "Se", "Zr", "Zr", "Zr", "Zr", "Zr", "Zr", "Zr", "Zr", "Zr", "Zr", "Si", "Si", "Si", "Si", "Si", "V", "V", "V", "V", "V", "V", "V", "V", "V", "V", "Si", "Si", "Si", "Si", "Si", "Zr", "Zr", "Zr", "Zr", "Zr", "Zr", "Zr", "Zr", "Zr", "Zr", "Si", "Si", "Si", "Si", "Si", "V", "V", "V", "V", "V", "V", "V", "V", "V", "V"], "cartesian_positions_angstrom": [[3.21, 7.557, -15.835], [8.026, 5.95, -15.738], [4.817, 4.352, -15.733], [6.408, 1.144, -15.731], [1.608, 2.741, -15.73], [0.793, 0.342, -14.893], [7.22, 3.547, -14.882], [2.414, 5.144, -14.893], [4.01, 1.954, -14.88], [5.626, 6.752, -14.888], [3.214, 7.578, -13.359], [8.031, 5.969, -12.943], [4.803, 4.35, -12.924], [1.628, 2.729, -12.914], [6.391, 1.126, -12.909], [7.234, 3.546, -11.982], [0.786, 0.35, -11.999], [2.408, 5.18, -11.997], [4.018, 1.948, -11.955], [5.625, 6.72, -11.952], [2.029, 5.958, -8.818], [5.988, 6.093, -8.861], [2.043, 0.188, -8.56], [5.966, 3.845, -8.571], [6.046, 0.315, -8.538], [1.969, 3.716, -8.544], [0.032, 8.068, -7.094], [4.033, 8.072, -7.089], [7.981, 3.964, -7.097], [3.981, 3.961, -7.089], [4.007, 6.015, -5.696], [4.008, 2.009, -5.627], [-0.001, 6.014, -5.699], [-0.001, 2.009, -5.631], [6.011, 2.004, -4.25], [6.011, 6.011, -4.25], [2.004, 2.004, -4.25], [2.004, 6.011, -4.25], [6.011, 4.007, -2.834], [6.011, 8.014, -2.834], [2.004, 4.007, -2.834], [2.004, 8.014, -2.834], [0.0, 8.014, -1.417], [0.0, 4.007, -1.417], [4.007, 8.014, -1.417], [4.007, 4.007, -1.417], [0.0, 2.004, 0.0], [0.0, 6.011, 0.0], [4.007, 2.004, 0.0], [4.007, 6.011, 0.0], [2.004, 6.011, 1.417], [2.004, 2.004, 1.417], [6.011, 6.011, 1.417], [6.011, 2.004, 1.417], [2.004, 8.014, 2.834], [2.004, 4.007, 2.834], [6.011, 8.014, 2.834], [6.011, 4.007, 2.834], [4.007, 4.007, 4.25], [4.007, 8.014, 4.25], [0.0, 4.007, 4.25], [0.0, 0.0, 4.25], [3.996, 6.0, 5.647], [3.999, 2.015, 5.647], [-0.025, 6.011, 5.681], [-0.016, 2.0, 5.673], [2.006, 2.056, 7.081], [2.012, 6.006, 7.079], [5.974, 2.003, 7.104], [5.956, 5.948, 7.118], [2.301, 0.032, 8.454], [6.08, 3.966, 8.53], [5.834, 7.987, 8.578], [1.753, 4.04, 8.58], [0.07, 7.956, 8.832], [3.953, 3.88, 9.54], [2.28, 3.942, 11.384], [7.114, 2.377, 11.575], [0.644, 7.119, 11.577], [3.827, 0.808, 11.617], [5.452, 5.637, 11.63], [4.683, 3.184, 12.459], [3.061, 6.416, 12.534], [6.239, 8.015, 12.518], [7.832, 4.773, 12.537], [1.423, 1.527, 12.562], [2.224, 3.976, 14.409], [7.041, 2.382, 14.498], [0.631, 7.192, 14.495], [3.835, 0.771, 14.501], [5.446, 5.584, 14.493], [4.626, 3.187, 15.344], [3.032, 6.376, 15.351], [7.848, 4.782, 15.352], [6.24, 7.991, 15.352], [1.429, 1.579, 15.36], [7.833, 0.776, 17.138], [4.641, 7.185, 17.134], [1.429, 5.581, 17.138], [6.238, 3.984, 17.134], [3.03, 2.38, 17.138], [5.427, 1.579, 17.133], [2.23, 7.984, 17.133], [7.042, 6.384, 17.134], [3.834, 4.783, 17.136], [0.624, 3.179, 17.136], [7.03, 2.377, 18.922], [3.831, 0.771, 18.922], [0.626, 7.187, 18.926], [5.437, 5.584, 18.923], [2.228, 3.981, 18.924], [6.236, 7.989, 19.793], [3.028, 6.383, 19.791], [7.837, 4.778, 19.794], [4.63, 3.181, 19.794], [1.423, 1.577, 19.792], [7.035, 2.376, 21.803], [3.83, 0.774, 21.804], [0.624, 7.186, 21.804], [5.43, 5.582, 21.805], [2.226, 3.98, 21.804], [6.234, 7.985, 22.678], [3.026, 6.384, 22.681], [7.835, 4.782, 22.677], [4.628, 3.178, 22.678], [1.427, 1.576, 22.678], [7.841, 0.761, 24.457], [4.629, 7.178, 24.472], [1.426, 5.587, 24.473], [6.227, 3.991, 24.456], [3.026, 2.379, 24.474], [5.422, 1.57, 24.454], [2.23, 7.984, 24.473], [7.034, 6.384, 24.474], [3.822, 4.783, 24.473], [0.632, 3.184, 24.456]]}}], "notes_on_the_results": {"notes": ["in cell 1 the two interfaces together are rich in the semiconductor's anions, as the search could choose among a face's endings and add atoms; a real contact with fewer to draw on could have another barrier", "a negative interface energy may mean that the two crystals gain by reacting, or may come from where a free chemical potential was put in its range. The barrier is that of the arrangements found, and another search could give a different one", "the search could add or remove atoms at the chemical potentials given, as if from a reservoir, and the interface energy includes what that gained; had the two crystals been their only source, with pure elements left over, the same cells would give 2.18 J/m², or less if those elements reacted in turn", "the calculated gap is 0.2 to 0.4 eV narrower than the measured one"]}, "run_times": ["structure search with the learned potential PET-MAD (136 atoms): 1,006 s on 16 vCPUs (AMD EPYC).", "r²SCAN relaxation in our DFT code (136 atoms): 276 s on 16 vCPUs (Intel Xeon).", "r²SCAN single point in our DFT code (136 atoms): 1,279 s on 16 vCPUs (AMD EPYC)."]}